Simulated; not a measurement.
{"formula": "PaRuP", "space_group": "P-6m2", "property": "band gap", "method": {"name": "HSE06, without phonons or spin–orbit coupling, but for the values that name the coupling", "program": "dft", "known_error": "In our tests HSE06 closed several narrow gaps, of up to 0.3 eV, and an optical one of 0.75 eV. A zero can also be false where the real crystal has a lower symmetry."}, "notes": ["The remaining notes are on the crystal's structure and ground state.", "Few compounds of Pa have been made, so a missing competing phase is likelier than usual.", "DFT can miss strong correlation in the 5f bands of protactinium, so the real states at the Fermi level may be quite different."], "values": {"band_gap_eV": 0.0, "band_gap_with_spin_orbit_eV": 0.0}, "structure": {"cell": {"a": 4.161, "c": 3.595}, "sites": [["Pa", "1a", 0, 0, 0], ["Ru", "1d", "1/3", "2/3", 0.5], ["P", "1f", "2/3", "1/3", 0.5]], "relaxed_in": "r²SCAN", "starting_structure": "a calculated one from the Alexandria database"}, "ground_state": {"method": "r²SCAN", "program": "dft", "energy_above_hull_meV_per_atom": 11, "band_gap_eV": 0.0, "band_gap_with_spin_orbit_eV": 0.0, "magnetic_order": "none"}, "notes_on_the_results": {"notes": ["When HSE06 is made self-consistent with spin–orbit coupling, there is still no gap."]}, "run_times": {"this_property": ["HSE06 single point with band energies (3 atoms, 392 k-points, bands at 8 k-points): 61 s on 16 vCPUs (Intel Xeon).", "r²SCAN+SOC single point with band energies (3 atoms, 576 k-points, with a search for the band edges over many further k-points): 14 s on 4 vCPUs (Intel Xeon).", "HSE06+SOC single point with band energies (3 atoms, 392 k-points, bands at 3 k-points): 3.6 min on 16 vCPUs (Intel Xeon).", "Together these used 75 vCPU-minutes."]}}